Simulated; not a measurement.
{"formula": "Ba8Ni3Si43", "space_group": "R32", "property": "Bader charges", "method": {"name": "r²SCAN, with Bader's analysis of the density", "program": "our DFT code", "known_error": "In our tests on over 100 crystals, our DFT code's and VASP's mean charges of an element differed by 0.01 e in the median, and by about 0.3 e at most, in perchlorates, where our DFT code's match a calculation with all the electrons."}, "notes": ["Sites are numbered by element in the order of the structure's list, and are given only where an element's atoms differ by 0.05 e or more.", "A Bader charge is not an oxidation state: in a salt it's usually smaller, and in an alloy it also counts how the atoms share the space.", "Our own script averages the atoms' charges, and gives any maximum of the density on a bond between two like atoms of a non-metal or metalloid to those atoms.", "Electrons between the atoms, as in an electride, count as an atom's unless the density has a maximum there."], "structure": {"cell": {"a": 14.591, "c": 17.84}, "sites": [["Ba", "6c", 0, 0, 0.2464], ["Ba", "9d", 0.237, 0, 0], ["Ba", "9e", 0.7365, 0, 0.5], ["Ni", "9d", 0.7505, 0, 0], ["Si", "6c", 0, 0, 0.0658], ["Si", "6c", 0, 0, 0.4349], ["Si", "9e", 0.249, 0, 0.5], ["Si", "18f", 0.0172, 0.8495, 0.1004], ["Si", "18f", 0.027, 0.1669, 0.6094], ["Si", "18f", 0.0636, 0.8073, 0.686], ["Si", "18f", 0.0641, 0.2433, 0.1873], ["Si", "18f", 0.0867, 0.5427, 0.4768], ["Si", "18f", 0.0877, 0.5445, 0.9795]], "relaxed_in": "r²SCAN", "starting_structure": "a calculated one from the Materials Project"}, "values": {"mean_charges_e": {"Ba": 1.3, "Ni": -0.69, "Si": -0.19}, "charges_of_unlike_sites_e": {"Ba1": 1.23, "Ba2": 1.33, "Ba3": 1.33, "Si1": -0.31, "Si2": -0.15, "Si3": -0.16, "Si4": -0.07, "Si5": -0.29, "Si6": -0.02, "Si7": -0.34, "Si8": -0.25, "Si9": -0.19}, "mean_basin_volumes_Å3": {"Ba": 25.4, "Ni": 16.7, "Si": 19.6}}, "ground_state": {"method": "r²SCAN", "program": "our DFT code", "energy_above_hull_meV_per_atom": 11, "magnetic_order": "none"}, "run_times": {"this_property": ["Our DFT code, r²SCAN single point with Bader charges (54 atoms, 108 k-points): 87 s on 16 vCPUs (Intel Xeon)."]}}